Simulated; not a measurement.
{"formula": "Sr3Ni2In3", "space_group": "Cmcm", "property": "relaxed structure and formation energy", "method": {"name": "r²SCAN", "program": "dft", "known_error": "On alloys and other crystals with few anions or none in our tests, it missed measured formation enthalpies by 0.05 eV per atom and volumes by 1.5% on average. Its competing phases and elements may have used any of our builds. Put on one zero, their energies agreed within 0.13 meV per atom in nine of ten, but about one magnetic run in fifty ended in another state."}, "notes": ["A learned potential took the relaxation's first steps, and DFT finished it. No distortion of lower symmetry was looked for, except any that an order of spins or orbitals brings, so the crystal may be unstable against one.", "The hull is built from a list of measured and predicted phases of these elements, in the same method. Most of those were relaxed by a learned potential and then loosely by DFT, which in a few left the potential's cell as it was.", "In our tests the cohesive energies of 22 transition metals missed by 0.4 eV per atom on average, and a compound carries its elements' errors in proportion.", "The states at the Fermi level are averaged over about 0.1 eV.", "A label such as Sr1 counts that element's sites, in the structure's order.", "The formation energy is relative to fcc Sr (ferromagnetic in r²SCAN, unlike the real metal; the moments lower that metal by about 8 meV per Sr atom), ferromagnetic fcc Ni and tetragonal In."], "values": {"formation_energy_eV_per_atom": -0.334, "energy_above_hull_meV_per_atom": 89, "cohesive_energy_eV_per_atom": 3.07, "band_gap_eV": 0.0, "states_at_fermi_level_per_eV_per_atom": 0.52, "unenhanced_sommerfeld_coefficient_mJ_per_K2_per_mol_of_atoms": 1.23, "density_g_per_cm3": 5.59, "volume_Å3_per_atom": 26.92, "magnetic_order": "none", "dimensions_of_bonding": 3, "is_polar": false, "nearest_neighbours_Å": {"Ni–In": 2.62, "Sr–In": 3.25, "Sr–Ni": 3.3}, "neighbours": {"Sr1": "5 In (2 at 3.25 and 3 at 3.51 Å), 4 Ni at 3.35 Å and 4 Sr at 4.04 Å", "Sr2": "3 Ni (2 at 3.30 and 1 at 3.46 Å), 7 In at 3.43 to 3.62 Å and 3 Sr (1 at 3.76 and 2 at 4.04 Å)", "Ni": "4 In (2 at 2.62, 1 at 2.67 and 1 at 2.74 Å) and 5 Sr (2 at 3.30, 2 at 3.35 and 1 at 3.46 Å)", "In1": "2 Ni at 2.67 Å (119° apart) and 7 Sr (2 at 3.25, 4 at 3.43 and 1 at 3.51 Å)", "In2": "3 Ni (2 at 2.62 and 1 at 2.74 Å), 2 In at 3.19 Å and 6 Sr at 3.44 to 3.62 Å"}, "lowest_mixture_of_other_formulas": [{"formula": "SrIn", "space_group": "Fdd2", "share_of_atoms": 0.75, "formation_energy_eV_per_atom": -0.564, "structure_is_from": "the Materials Project"}, {"formula": "Ni", "share_of_atoms": 0.25}], "energy_above_that_mixture_meV_per_atom": 89}, "structure": {"cell": {"a": 4.384, "b": 11.834, "c": 16.608}, "sites": [["Sr", "4c", 0, 0.1472, 0.25], ["Sr", "8f", 0, 0.4441, 0.106], ["Ni", "8f", 0, 0.2638, 0.6112], ["In", "4c", 0, 0.8505, 0.25], ["In", "8f", 0, 0.169, 0.0392]], "relaxed_in": "r²SCAN", "before_relaxation": {"source": "a calculated one from the Alexandria database", "space_group": "Cmcm", "cell": {"a": 4.462, "b": 11.755, "c": 16.735}, "sites": [["Sr", "4c", 0, 0.1483, 0.25], ["Sr", "8f", 0, 0.4444, 0.107], ["Ni", "8f", 0, 0.2656, 0.6116], ["In", "4c", 0, 0.8515, 0.25], ["In", "8f", 0, 0.1663, 0.0382]]}}, "notes_on_the_results": {"notes": ["Another structure of this formula, one from Alexandria in space group C2/m, lies 47 meV per atom below the crystal. That structure has a formation energy of −0.381 eV per atom and 27.3 Å³ per atom, and is listed with 8 atoms in its primitive cell. On its own mesh of k-points, that structure's gap is zero in r²SCAN.", "No lower state came from starting with parallel or opposed spins."]}, "run_times": {"relaxation_and_ground_state": ["The learned potential PET-OMat, first guess at the structure, which DFT may not use (16 atoms): 10 s on 4 vCPUs (Intel Xeon).", "r²SCAN single point, 2 runs (16 atoms): 28 s (24 k-points, spin-polarised) and 34 s (96 k-points, light settings) on 4 vCPUs (Intel Xeon).", "r²SCAN single point, 9 runs: from 12 s (16 atoms, 216 k-points) to 37 s (32 atoms, 48 k-points, spin-polarised, light settings) on 16 vCPUs, summing to 3.4 min.", "r²SCAN relaxation (16 atoms, 120 k-points, 6 steps): 26 s on 16 vCPUs (Intel Xeon).", "r²SCAN single point with band energies (16 atoms, 120 k-points, bands at 112 k-points): 25 s on 16 vCPUs (Intel Xeon).", "Together these used 72 vCPU-minutes."]}}